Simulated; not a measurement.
{"formula": "CaSi2", "space_group": "R-3m", "property": "Raman spectrum", "method": {"name": "harmonic modes at Γ, from force constants by perturbation theory in r²SCAN", "program": "The DFT code, with our own scripts for the modes and their symmetries", "known_error": "In our tests on 8 metals, half of 23 measured Raman lines were met within 2.1%, but three were 13 to 15% off."}, "notes": ["Only a few kinds of bond are examined in naming a mode's motion, so it may also stretch others.", "The lines' areas aren't calculated.", "The k-points can move a metal's low modes far: in our tests a denser mesh raised one by half in one metal, and made a large imaginary one real in another."], "caution": "Some of these results are doubtful; see the notes after them.", "structure": {"cell": {"a": 3.837, "c": 15.823}, "sites": [["Ca", "3a", 0, 0, 0], ["Si", "6c", 0, 0, 0.197]], "relaxed_in": "r²SCAN", "starting_structure": "a calculated one from the Materials Project"}, "values": {"lines_allowed_by_symmetry": 2, "strongest_line_cm-1": null, "strongest_line_percent_of_area": null, "strongest_line_efficiency_1e-9_per_cm_per_sr": null, "total_efficiency_1e-9_per_cm_per_sr": null, "lines": [{"frequency_cm-1": 377, "symmetry": "A1g", "kinetic_energy_and_motion": "Si 100%"}, {"frequency_cm-1": 424, "symmetry": "Eg", "kinetic_energy_and_motion": "Si 100%; stretches Si–Si"}], "optical_modes_by_where_symmetry_allows_them": {"Raman": "A1g + Eg", "infrared": "A2u + Eu"}}, "ground_state": {"method": "r²SCAN", "program": "dft", "energy_above_hull_meV_per_atom": 0, "magnetic_order": "none"}, "notes_on_the_results": {"notes": ["In r²SCAN the crystal has no gap, so any laser would be in resonance.", "A separate calculation of its harmonic spectrum, by frozen waves, found no imaginary mode at its own wavevectors."]}, "run_times": {"this_property": ["r²SCAN DFPT Γ-point phonons with their ground state (3 atoms, 4,000 k-points): 80 s on 16 vCPUs (AMD EPYC)."]}}